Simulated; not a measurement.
{"formula": "BaSi2O5", "space_group": "Pnma", "property": "point defect", "of": {"defect": "As on Si's site"}, "method": {"name": "r²SCAN supercell at one k-point, searched from several starting structures in PBEsol, relaxed in VASP, given its energies by single points in our DFT code, corrected for its size, and set against HSE06's band edges", "program": "VASP 6.6.1 for the supercells' structures, with our DFT code for their energies, our DFT code for the band edges and the permittivity, and pydefect 0.10.1 for the correction", "known_error": "Twenty donors' levels were 0.15 eV from measured ones on average, but the seven deeper than 0.1 eV were 0.4 off and the worst 1.4; formation energies were 0.5 eV off for Schottky and Frenkel pairs, nearly all in halides, and a like calculation of neutral oxygen vacancies was 0.8 eV off. All those tests but the oxygen vacancies' had VASP's energies for the supercells, and not our DFT code's. The cells weren't relaxed again in our DFT code, which would usually change the energies only slightly. A capture's relaxation and emission peak are more sensitive to that."}, "notes": ["Charges from +1 to −1 were calculated, in a supercell of 128 atoms whose images lie 12.0 Å apart. There, at one mean-value k-point, away from Γ, VASP relaxed nine defect structures with PBEsol, and then, with r²SCAN, the best at each charge that the defect held. A relaxation stops, often at its first step in the second functional, once it is predicted to gain under 4 meV more in the first or 8 meV in the second, and that gain is counted. One that runs out of steps may have up to 50 meV left. The size correction (after Kumagai and Oba) uses a static permittivity of 6.4 to 8.4 by axis.", "The remaining notes are on the crystal's structure and ground state.", "The gap in r²SCAN is typically 20 to 30% too narrow, by our tests."], "caution": "Some of these results are doubtful; see the notes after them.", "values": {"host_band_gap_eV": 6.6, "stable_charges": [1, -1], "transition_levels": [{"charges": "+1/-1", "above_valence_band_eV": 3.71, "below_conduction_band_eV": 2.89}], "formation_energy_with_fermi_level_at_valence_band_top_eV": {"+1": -1.8, "0": 2.14, "-1": 5.63}, "formation_energy_with_fermi_level_in_mid_gap_eV": 1.5, "growth_for_these_energies": {"favours_the_defect": "most", "chemical_potentials_from_elements_at_0_K_eV": {"As": 0.0, "Si": -4.67}, "in_equilibrium_with": ["elemental As", "solid SiO₂ from the Materials Project", "solid Ba₃(AsO₄)₂ from the Materials Project"]}, "capture_of_a_carrier": {"charge_before": -1, "captures": "hole", "zero_phonon_line_eV": 3.49, "relaxation_energy_eV": 1.57, "mean_phonon_energy_meV": 54, "huang_rhys_factor": 29.1, "classical_barrier_to_nonradiative_capture_eV": 0.58, "emission_peak_if_radiative_eV": 1.92, "emission_width_at_300_K_eV": 0.78}}, "structure": {"cell": {"a": 13.56, "b": 7.699, "c": 4.632}, "sites": [["Ba", "4c", 0.0437, 0.25, 0.2155], ["Si", "8d", 0.1834, 0.5481, 0.6378], ["O", "4c", 0.3383, 0.25, 0.0446], ["O", "8d", 0.0865, 0.0374, 0.7618], ["O", "8d", 0.219, 0.0541, 0.3458]], "relaxed_in": "r²SCAN", "starting_structure": "a measured one from the Crystallography Open Database"}, "ground_state": {"method": "r²SCAN", "program": "our DFT code", "energy_above_hull_meV_per_atom": 0, "magnetic_order": "none"}, "notes_on_the_results": {"notes": ["Aligned by the mean electrostatic potential, HSE06's valence-band top lies 0.82 eV below r²SCAN's, and its conduction-band bottom 0.31 eV above r²SCAN's, whose gap is 5.47 eV with the supercell's settings. Unless it is said below, a deep level stays put while those edges move, so its depth changes by that edge's shift.", "The formation energies and levels are from single points in our DFT code with r²SCAN, at the same k-point, on the structures that VASP relaxed: the perfect cell's and the defect's at charges of +1, 0 and −1. The elements' energies are our DFT code's too, as the chemical potentials are. The structures, the spins, the orbitals that decide which states count and the relaxation that follows a capture are VASP's. So are r²SCAN's own gap and band edges above, and the energy by which the perfect crystal traps a carrier, which therefore compares only roughly with the energies here.", "The level (+1/−1) takes more than one electron at once (negative U), and there the charge 0 lies 0.23 eV higher.", "At a charge of +1, it has 4 O at 1.64 to 1.70 Å, where Si had 4 O at 1.58 to 1.64 Å. At a charge of −1, it has 3 O at 1.75 to 1.86 Å, where Si had 4 O at 1.58 to 1.64 Å (of which 1 O is now 2.37 Å away), and lies 0.5 Å off the site, and 3 O atoms have moved 0.6 to 0.7 Å away from the defect's site.", "At a charge of −1 the defect can capture a hole from the valence-band top, which frees 3.49 eV. The atoms then move, by 4.0 amu^½ Å in mass-weighted distance, and give 1.57 eV to phonons, so the emission peaks at 1.92 eV. Of that relaxation, 0.38 eV is the correction for the cell's size, mostly for the ions' polarisation beyond it. The motion and its forces are only those within the cell. By the forces that set off that motion, the phonons' mean energy is 54 meV, and so the Huang–Rhys factor is 29. That makes the band 0.69 eV wide at half its height in the cold, and 0.78 eV at 300 K. The two states' parabolas cross 0.58 eV up, which is the classical barrier to capture without light. Any error in HSE06's gap passes into these energies. This capture is at the level (0/−1), 3.49 eV above the valence-band top and 3.11 eV below the conduction-band bottom. That isn't among the levels above, since the state at a charge of 0 misses being stable by 0.23 eV where it comes nearest. In that state, with one unpaired electron and 87% of the atoms' spin on two O and one As, it has 4 O at 1.74 to 1.95 Å, where Si had 4 O at 1.58 to 1.64 Å, and lies 0.3 Å off the site. Stiff modes rule the phonons' mean energy, so the Huang–Rhys factor is a lower bound. The hole is taken from its band's edge, though by this method it first traps itself in this crystal, by 1.07 eV, which would lower the zero-phonon line by as much. In our tests in GaN, this method's emission peaks were 0.15 to 0.9 eV too low.", "O₂ is taken as no richer than at 1000 K and 1 bar, and all else is at 0 K. With the Fermi level less than 1.80 eV above the valence-band top, or less than 0.97 eV below the conduction-band bottom, its energy is below zero, so it would form until it had pushed the Fermi level back.", "Only the nearest neighbours are listed, so longer bonds may be left out. HSE06 often makes so wide a gap too narrow, by a few tenths of an eV or, in the widest, by over 2 eV, so levels may lie further from one edge or both than is given, and one just inside the true gap may be missed. The edges' error also passes into the formation energies of charged states, and of those with a shallow or localised carrier."]}, "run_times": {"this_property": ["Our DFT code, r²SCAN single point, 5 runs: from 16 s (32 atoms, 24 k-points) to 4.3 min (128 atoms, 1 k-point, spin-polarised) on 4 vCPUs, summing to 10 min.", "Our DFT code, HSE06 single point with band energies (32 atoms, 18 k-points, bands at 1 k-point): 2.4 min on 16 vCPUs (AMD EPYC).", "Our DFT code, r²SCAN single point with band energies (32 atoms, 48 k-points, bands at 4 k-points): 11 s on 16 vCPUs (AMD EPYC).", "Our DFT code, r²SCAN DFPT Γ-point phonons, permittivity and Born charges with their ground state (32 atoms, 24 k-points, further k-points of its own for the field's response): 73 s on 16 vCPUs (AMD EPYC).", "pydefect, finite-size charge corrections, 9 runs: 2 to 6 s each on 4 vCPUs, summing to 33 s.", "Its runs, timed or not, include those on the perfect crystal, and any on an element, but not those behind its hull of competing phases."]}}